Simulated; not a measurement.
{"formula": "Sr8Co8O23", "space_group": "Fmm2", "property": "electric field gradients and quadrupole couplings", "method": {"name": "r²SCAN+U (U = 2.3 eV on Co)", "program": "dft", "known_error": "In our tests on 74 crystals, none a known magnet or with a U, 83 quadrupole couplings lay typically 10% from the measured ones, but small ones can be far off, and in four salts with nearly degenerate d orbitals Fe's Mössbauer splittings were mostly 1.6 to 3 times too large."}, "notes": ["The gradients are for atoms at rest. Vzz is the tensor's principal value of largest size. A coupling is the size of eQVzz/h, for the isotope's tabulated quadrupole moment Q (Stone, IAEA, INDC(NDS)-0833, 2021). A site's number counts its element's sites in the structure's order.", "The remaining notes are on the crystal's structure and ground state.", "r²SCAN+U can choose the wrong magnetic order, or give one to a crystal that really has none.", "With a U, an order of the d orbitals can distort a crystal far more than it really does."], "caution": "Some of these results are doubtful; see the notes after them.", "structure": {"cell": {"a": 15.398, "b": 15.497, "c": 7.647}, "sites": [["Sr", "16e", 0.1236, 0.1242, 0], ["Sr", "16e", 0.1279, 0.1294, 0.4988], ["Co", "4a", 0, 0, 0.2487], ["Co", "4a", 0, 0, 0.7526], ["Co", "8b", 0.25, 0.25, 0.2492], ["Co", "8c", 0, 0.2479, 0.2472], ["Co", "8d", 0.2494, 0, 0.2514], ["O", "4a", 0, 0, 0], ["O", "8b", 0.25, 0.25, 0.4993], ["O", "8c", 0, 0.1143, 0.7066], ["O", "8c", 0, 0.1213, 0.2746], ["O", "8c", 0, 0.2339, 0.9966], ["O", "8d", 0.1131, 0, 0.2937], ["O", "8d", 0.1159, 0, 0.7283], ["O", "8d", 0.2336, 0, 0.0018], ["O", "16e", 0.1191, 0.2471, 0.7488], ["O", "16e", 0.2482, 0.1185, 0.2497]], "relaxed_in": "r²SCAN+U (U = 2.3 eV on Co)", "starting_structure": "a calculated one from the Materials Project"}, "values": {"sites": {"Sr1": {"Vzz_1e21_V_per_m2": -6.62, "asymmetry": 0.21, "isotope": "87Sr", "quadrupole_coupling_size_MHz": 48.8, "highest_NQR_line_MHz": 8.11}, "Sr2": {"Vzz_1e21_V_per_m2": 3.09, "asymmetry": 0.76, "isotope": "87Sr", "quadrupole_coupling_size_MHz": 22.8, "highest_NQR_line_MHz": 3.62}, "Co1": {"Vzz_1e21_V_per_m2": 10.2, "asymmetry": 0.26, "Vzz_axis": "along a (towards a neighbouring O)", "isotope": "59Co", "quadrupole_coupling_size_MHz": 103, "highest_NQR_line_MHz": 22.0}, "Co2": {"Vzz_1e21_V_per_m2": 3.8, "asymmetry": 0.13, "Vzz_axis": "along a (towards a neighbouring O)", "isotope": "59Co", "quadrupole_coupling_size_MHz": 38.6, "highest_NQR_line_MHz": 8.25}, "Co3": {"Vzz_1e21_V_per_m2": 13.7, "asymmetry": 0.1, "Vzz_axis": "along c (towards a neighbouring O)", "isotope": "59Co", "quadrupole_coupling_size_MHz": 139, "highest_NQR_line_MHz": 29.8}, "Co4": {"Vzz_1e21_V_per_m2": 12.3, "asymmetry": 0.11, "Vzz_axis": "along a (towards a neighbouring O)", "isotope": "59Co", "quadrupole_coupling_size_MHz": 125, "highest_NQR_line_MHz": 26.6}, "Co5": {"Vzz_1e21_V_per_m2": 10.9, "asymmetry": 0.32, "Vzz_axis": "along b (towards a neighbouring O)", "isotope": "59Co", "quadrupole_coupling_size_MHz": 110, "highest_NQR_line_MHz": 23.4}, "O1": {"Vzz_1e21_V_per_m2": 13.8, "asymmetry": 0.05, "isotope": "17O", "quadrupole_coupling_size_MHz": 8.56, "highest_NQR_line_MHz": 2.57}, "O2": {"Vzz_1e21_V_per_m2": 8.34, "asymmetry": 0.04, "isotope": "17O", "quadrupole_coupling_size_MHz": 5.16, "highest_NQR_line_MHz": 1.55}, "O3": {"Vzz_1e21_V_per_m2": 12.3, "asymmetry": 0.61, "isotope": "17O", "quadrupole_coupling_size_MHz": 7.59, "highest_NQR_line_MHz": 2.14}, "O4": {"Vzz_1e21_V_per_m2": 14.0, "asymmetry": 0.04, "isotope": "17O", "quadrupole_coupling_size_MHz": 8.66, "highest_NQR_line_MHz": 2.6}, "O5": {"Vzz_1e21_V_per_m2": 15.3, "asymmetry": 0.04, "isotope": "17O", "quadrupole_coupling_size_MHz": 9.49, "highest_NQR_line_MHz": 2.84}, "O6": {"Vzz_1e21_V_per_m2": 9.76, "asymmetry": 0.58, "isotope": "17O", "quadrupole_coupling_size_MHz": 6.04, "highest_NQR_line_MHz": 1.71}, "O7": {"Vzz_1e21_V_per_m2": 10.3, "asymmetry": 0.62, "isotope": "17O", "quadrupole_coupling_size_MHz": 6.38, "highest_NQR_line_MHz": 1.8}, "O8": {"Vzz_1e21_V_per_m2": 15.1, "asymmetry": 0.03, "isotope": "17O", "quadrupole_coupling_size_MHz": 9.37, "highest_NQR_line_MHz": 2.81}, "O9": {"Vzz_1e21_V_per_m2": 11.0, "asymmetry": 0.06, "isotope": "17O", "quadrupole_coupling_size_MHz": 6.82, "highest_NQR_line_MHz": 2.05}, "O10": {"Vzz_1e21_V_per_m2": 9.87, "asymmetry": 0.17, "isotope": "17O", "quadrupole_coupling_size_MHz": 6.11, "highest_NQR_line_MHz": 1.82}}}, "ground_state": {"method": "r²SCAN+U", "program": "dft", "energy_above_hull_meV_per_atom": 57, "magnetic_order": "ferrimagnetic", "kind_of_order_is_decided_in_this_method": false}, "notes_on_the_results": {"notes": ["At Co2, a coarser mesh of k-points changes the gradient by 7%.", "By Löwdin's projections, Co3's d orbitals hold 6.90 electrons, and dxy + dx²−y² − (dxz + dyz)/2 − dz² is +0.62, with z along the axis of Vzz; Co4's d orbitals hold 6.92 electrons, and dxy + dx²−y² − (dxz + dyz)/2 − dz² is +0.61, with z along the axis of Vzz; Co5's d orbitals hold 6.92 electrons, and dxy + dx²−y² − (dxz + dyz)/2 − dz² is +0.60, with z along the axis of Vzz. These counts move charge from anions to cations, so they compare only between sites with like neighbours, and to about 0.03 electron. A positive imbalance makes Vzz more positive, but uneven p orbitals, which aren't counted, often outweigh it.", "At Sr1, Sr2, O1, O2, O3, O4, O5, O6, O7, O8, O9 and O10, a coarser mesh of k-points may change the gradient by up to a quarter, or by 0.04 × 10²¹ V/m² where it is small.", "The gradients are those of the magnetic state, whose order, uneven filling of the orbitals or slight distortion can give a site a gradient or an asymmetry that the structure's symmetry forbids. Where it makes a site's atoms differ, the largest is given. Vzz runs from −6.62 to −6.41 at Sr1, from +2.93 to +3.09 at Sr2 and from +10.3 to +11.0 at O9. An NQR line leaves out the hyperfine field of that order, which would split it.", "The remaining notes are on the crystal's structure and ground state.", "The crystal's structure is within 0.1 Å of space group I-42m.", "The crystal's relaxation began in space group I4/mmm with 39 atoms in the primitive cell, and didn't keep that symmetry.", "The magnetic order is undecided, since the lowest states are too close to rank with confidence.", "Against the structure on which the magnetic orders were first compared, the lowest one's relaxation shifts atoms by up to 0.13 Å.", "The electrons with a U may settle in several states, and this is the lowest that a search found in this cell.", "The crystal comes out as a metal with its U, which suits insulators: a U favours moments, and an order of charges or orbitals that would open a gap can be missed."]}, "run_times": {"this_property": ["r²SCAN+U single point with electric field gradients, 2 runs (39 atoms, spin-polarised): 3.9 min (144 k-points) and 9.2 min (256 k-points) on 16 vCPUs (AMD EPYC).", "r²SCAN+U single point (39 atoms, 245 k-points, spin-polarised): 8.1 min on 16 vCPUs (AMD EPYC).", "Together these used 5.6 vCPU-hours."]}}